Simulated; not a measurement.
{"formula": "NiZnGa4", "space_group": "P4/mcc", "property": "orbital make-up of the electronic states", "method": {"name": "r²SCAN, with Löwdin's projections of the states", "program": "our DFT code", "known_error": "In our tests on 61 crystals, our DFT code and VASP agreed within 0.05 eV on a centre and 1 point on a share nine times in ten, but another choice of orbitals often changes a share by 10 to 60% of itself, and typically moves a centre by 0.1 eV, or by 0.3 for an early metal's d and 0.7 for a metal's p."}, "notes": ["Our DFT code projects the states on free atoms' orbitals, made orthogonal by Löwdin's method, and our own script averages over energy, so counts and shares are approximate.", "A shell's centre is the mean energy of the middle 80% of its filled states, over all its element's atoms, and its marks are the means around their 10% and 90% points. Its count includes its share of the bonds, so a formally empty shell has one too.", "In our tests against measurement (in arXiv:1505.05245 and arXiv:2007.11150), r²SCAN put the d states of Zn and Cd 1.6 to 3.2 eV too high.", "Energies are from the Fermi level, and states are counted down to −12 eV, or −17 for Zn 3d, Ga 4s and Ga 4p. A shell may have gaps between its marks, so its centre is a mean and needn't be a level. Weight in a distant band can pull a mark far out, and the centre too.", "Densities of states are of both spins, and are converged to about 5%, except beside narrow peaks and in dips. Those at the Fermi level are averaged over about 0.1 eV, so beside a steep edge they take in its tail.", "The rest of the states lies in shells that aren't named, such as most elements' outer s, or in no orbital, as between the atoms. Most metals' empty p shells aren't projected on, so their neighbours' counts and shares take in part of that weight."], "caution": "The crystal's structure or ground state is in some doubt; see the notes after the results.", "structure": {"cell": {"a": 6.086, "c": 4.963}, "sites": [["Ni", "2a", 0, 0, 0.25], ["Zn", "2c", 0.5, 0.5, 0.25], ["Ga", "8m", 0.1317, 0.3275, 0]], "relaxed_in": "r²SCAN", "starting_structure": "a calculated one from the Alexandria database"}, "values": {"filled_shells": {"Ni 3d": {"electrons_per_atom": 8.9, "centre_eV": -2.43, "lower_mark_eV": -4.2, "upper_mark_eV": -1.2}, "Zn 3d": {"electrons_per_atom": 9.9, "centre_eV": -7.96, "lower_mark_eV": -8.5, "upper_mark_eV": -7.4}, "Ga 4s": {"electrons_per_atom": 1.2, "centre_eV": -5.91, "lower_mark_eV": -10.1, "upper_mark_eV": -1.5}, "Ga 4p": {"electrons_per_atom": 2.1, "centre_eV": -4.17, "lower_mark_eV": -9.2, "upper_mark_eV": -0.7}}, "states_at_the_fermi_level_per_eV_per_atom": 0.35, "mean_states_per_eV_per_atom_in_ranges_from_the_fermi_level": {"−1.5 to 0 eV": 0.46, "−0.3 to 0 eV": 0.34, "0 to 0.3 eV": 0.31, "0 to 1.5 eV": 0.31}, "shares_at_the_fermi_level_percent": {"Ga 4p": 53, "Ni 3d": 23, "Ga 4s": 15, "Zn 3d": 1, "the rest": 9}, "states_at_the_fermi_level_per_eV_per_atom_of_its_element": {"Ni 3d": 0.48, "Zn 3d": 0.012, "Ga 4s": 0.078, "Ga 4p": 0.28}}, "ground_state": {"method": "r²SCAN", "program": "our DFT code", "energy_above_hull_meV_per_atom": 87, "magnetic_order": "none"}, "notes_on_the_results": {"notes": ["Within 1.5 eV of the Fermi level the density of states, per eV and atom and averaged over about 0.1 eV, is highest (0.99) at the lower end of that range. Within 1.5 eV of the Fermi level it is lowest (0.28) at +0.30 eV.", "The remaining notes are on the crystal's structure and ground state.", "The crystal's relaxation began in space group C2/c with 12 atoms in the primitive cell, and ended within 0.03 Å of the higher symmetry of space group P4/mcc.", "Another structure of this formula, one from Alexandria in space group I4/mcm, lies 52 meV per atom below the crystal."]}, "run_times": {"this_property": ["Our DFT code, r²SCAN single point with density of states (12 atoms, 252 k-points, 1,573-point k-mesh for the density of states): 33 s on 16 vCPUs (Intel Xeon)."]}}